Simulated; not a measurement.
{"formula": "La6Pd2C", "space_group": "P2_1/c", "property": "electric field gradients and quadrupole couplings", "method": {"name": "r²SCAN", "program": "our DFT code", "known_error": "These runs use our DFT code's usual PAW data, as the ground state did."}, "notes": ["The gradients are for atoms at rest. Vzz is the tensor's principal value of largest size. A coupling is the size of eQVzz/h, for the isotope's tabulated quadrupole moment Q (Stone, IAEA, INDC(NDS)-0833, 2021). A site's number counts its element's sites in the structure's order.", "The gradients are those of the magnetic state, whose order, uneven filling of the orbitals or slight distortion can give a site a gradient or an asymmetry that the structure's symmetry forbids. Where it makes a site's atoms differ, the largest is given. An NQR line leaves out the hyperfine field of that order, which would split it."], "caution": "Some of these results are doubtful; see the notes after them.", "values": {"sites": {"La1": {"Vzz_1e21_V_per_m2": -14.5, "asymmetry": 0.55, "Vzz_axis": "along c", "isotope": "139La", "quadrupole_coupling_size_MHz": 72.3, "highest_NQR_line_MHz": 15.0}, "La2": {"Vzz_1e21_V_per_m2": -15.9, "asymmetry": 0.62, "Vzz_axis": "towards a neighbouring C", "isotope": "139La", "quadrupole_coupling_size_MHz": 79.2, "highest_NQR_line_MHz": 16.3}, "La3": {"Vzz_1e21_V_per_m2": -13.5, "asymmetry": 0.47, "Vzz_axis": "towards a neighbouring C", "isotope": "139La", "quadrupole_coupling_size_MHz": 67.3, "highest_NQR_line_MHz": 14.1}, "Pd": {"Vzz_1e21_V_per_m2": 10.3, "asymmetry": 0.2, "isotope": "105Pd", "quadrupole_coupling_size_MHz": 165, "highest_NQR_line_MHz": 49.0}, "C": {"Vzz_1e21_V_per_m2": 0.24, "asymmetry": 0.69}}}, "structure": {"cell": {"a": 6.852, "b": 7.436, "c": 12.363, "beta": 123.08}, "sites": [["La", "4e", 0.1122, 0.0378, 0.2366], ["La", "4e", 0.2271, 0.6907, 0.0584], ["La", "4e", 0.3749, 0.1712, 0.062], ["Pd", "4e", 0.3067, 0.1029, 0.753], ["C", "2a", 0, 0, 0]], "relaxed_in": "r²SCAN", "starting_structure": "a calculated one from the Alexandria database"}, "ground_state": {"method": "r²SCAN", "program": "our DFT code", "energy_above_hull_meV_per_atom": 21, "magnetic_order": "antiferromagnetic"}, "notes_on_the_results": {"notes": ["The gradient at Pd is what is left of large parts that cancel. In our repeats of gradients over 0.3 × 10²¹ V/m² that passed our other checks, our DFT code's and VASP's sizes differed by over a quarter at 3 of 36 sites of Pd.", "At Pd and C, a coarser mesh of k-points may change the gradient by up to a quarter, or by 0.04 × 10²¹ V/m² where it is small.", "The remaining notes are on the crystal's structure and ground state.", "Only some starts reach its moments, and DFT often gives such a metal moments that the real one lacks, so this one's may not be real."]}, "run_times": {"this_property": ["Our DFT code, r²SCAN single point with electric field gradients (18 atoms, 360 k-points, spin-polarised): 22 min on 16 vCPUs (Intel Xeon).", "Our DFT code, r²SCAN single point with electric field gradients on a coarser k-mesh as a check (18 atoms, 180 k-points, spin-polarised): 5.0 min on 16 vCPUs (Intel Xeon).", "Together these used 7.1 vCPU-hours."]}}